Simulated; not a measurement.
{"material": "amorphous SiO₂/largely crystalline HfO₂ with an oxide layer of 75% Sr and 25% V", "family": "dipole layers between amorphous silica and largely crystalline hafnia", "design": {"dopant": "V", "codopant": "Sr", "share": 75}, "added_cations_1e14_per_cm2": {"Sr": 5.44, "V": 1.81}, "method": "Learned potentials made this structure. NEP89 quenched the two films, and PET-MAD relaxed them, and then, with every mass set to 25 u, melted the middle of the stack at 5000 K, held it at 3200 K for 4.5 ps, cooled it to 1400 K in 9 ps and then to 100 K, and relaxed it. r²SCAN at 500 eV (PAW, Γ point, dipole correction) then relaxed it for up to 12 steps, towards 0.12 eV/Å. Atoms tagged 0 stayed where the potentials put them, and those tagged 2 moved as one body. The undoped stacks' and crystalline oxides' values were calculated beforehand in the DFT code, with the same PAW files. A threshold shift is the vacuum step of a blank, which is the same stack with a layer of HfO₂, less this stack's.", "check_against_measurements": "This method missed its check: for six elements, differences between mean shifts were 0.32 V off, where 0.25 was allowed and predicting no change gives 0.44. That supports a large change's direction, and not its size. The other quantities are unchecked. Measured with Sr alone, in other stacks: the most negative of five caps of unknown dose (Kirsch et al., Applied Physics Letters, 2008), whose shifts were 0.25 to 0.6 V in size (Sivasubramani et al., VLSI Symposium 2007). No measured shift was compared for V.", "limits": "There is no silicon channel, gate metal or fixed charge, and the layer was put at the interface by hand. The potentials have no explicit long-range electrostatics. PET-MAD's energies favour large dipoles more than r²SCAN's do, so it probably exaggerates differences between layers. The slab's free faces can set its gap. The melt's height is fixed by an assumed volume for each oxide, which the added thickness mostly repeats.", "note": "This is one small glass. Its step scatters from glass to glass by 0.6 to 1.2 V, depending on the layer, so only the mean of many is a prediction. A state's shares are as the DFT code divides it among the atoms, and another division would give other shares.", "zero_of_the_shifts": "The blank only adds HfO₂ to HfO₂, which should shift nothing, yet its vacuum step lies 0.26 ± 0.05 V from that of the stack with no layer, for an unknown cause. So the zero of these shifts is unsure by about that much, and those from the blank were mostly more negative than the measured ones.", "threshold_shift_of_all_cells_V": {"mean": -0.966, "standard_error": 0.083, "cells": 128, "mean_from_the_stack_with_no_layer": -0.702}, "r2SCAN": {"vacuum_step_hafnia_less_silica_eV": -0.397, "slab_gap_eV": 3.022, "highest_filled_state_shares": {"Si": 0.0, "O": 0.94, "Hf": 0.04, "V": 0.0, "Sr": 0.01}, "lowest_empty_state_shares": {"Si": 0.0, "O": 0.27, "Hf": 0.04, "V": 0.68, "Sr": 0.01}, "threshold_shift_V": -0.976, "largest_force_left_eV_per_angstrom": 0.114, "dopants": {"Sr": {"effective_coordination_number": 5.16, "oxygen_bond_angstrom": 2.506, "share_of_its_oxygens_on_Si": 0.13, "share_of_its_oxygens_on_Hf": 0.7}, "V": {"effective_coordination_number": 3.91, "oxygen_bond_angstrom": 1.709, "share_of_its_oxygens_on_Si": 0.0, "share_of_its_oxygens_on_Hf": 0.5}}, "Si_O_Si_bridges": 46, "oxygens_on_one_Si": 4, "O_O_bonds": 0}, "structure_from_the_learned_potentials": {"cell_angstrom": [10.5, 10.5, 29.0], "elements": "Si Si Si O Si O Si O O O O Si Si Si Si O O Si O Si Si O O Si O Si O O Si O O Si O Si O Si Si O Si Si Si O O O O O O O O Si O O O O Si O O O O O O O O O O O O O O O O O O Hf Hf O O O O O O O O O Hf O O O O O O O O Hf O O O Hf O Hf O O Hf O Hf Hf Hf O O O Hf O O Hf Hf O O Hf O O Hf Hf O O O Hf Hf O O Hf Hf O Hf O O O O Hf Hf O O Hf O O V O O O O Sr O Sr Sr V O Sr O Sr O Sr O O O", "tags": "1011110001110111010111011010011010000100011100000101010010010000010101112111121121112221222121112212112211222222221122221121211112112121121212211111111111111111111", "positions_angstrom": [[2.82, 6.892, 11.205], [4.583, 10.281, 5.997], [5.549, 6.024, 10.907], [0.803, 1.346, 10.99], [10.104, 8.841, 11.948], [8.218, 3.961, 9.969], [7.96, 3.932, 8.383], [3.571, 0.845, 5.239], [2.392, 4.998, 7.501], [1.687, 3.185, 12.731], [5.848, 6.838, 9.556], [8.425, 6.444, 11.668], [2.43, 1.911, 5.756], [5.198, 0.616, 12.075], [4.555, 3.053, 10.317], [3.058, 0.459, 9.658], [4.439, 0.126, 7.6], [1.528, 2.822, 11.208], [9.932, 1.533, 7.255], [9.375, 3.832, 11.067], [9.704, 1.08, 11.1], [4.378, 6.699, 11.792], [4.771, 2.489, 8.778], [3.513, 9.972, 10.863], [5.216, 4.491, 10.564], [3.667, 1.329, 8.402], [3.036, 6.355, 9.67], [2.744, 3.464, 5.328], [8.448, 7.494, 6.554], [8.936, 7.767, 12.417], [5.188, 9.917, 10.886], [3.612, 7.319, 6.284], [2.936, 3.054, 10.443], [7.721, 10.218, 5.816], [0.664, 5.128, 5.635], [2.115, 6.365, 8.333], [6.062, 6.389, 8.023], [9.048, 2.415, 11.835], [2.249, 4.91, 5.876], [8.604, 1.15, 8.109], [9.87, 1.815, 5.652], [5.317, 2.116, 11.421], [1.804, 6.176, 12.168], [8.76, 6.595, 10.091], [9.361, 3.34, 5.314], [0.924, 1.578, 5.187], [7.606, 2.42, 7.924], [9.434, 7.773, 7.832], [8.337, 8.736, 5.514], [9.943, 7.384, 9.297], [4.711, 6.505, 7.162], [3.757, 7.575, 17.807], [7.852, 10.403, 7.428], [9.333, 10.3, 12.006], [9.651, 4.77, 6.058], [9.295, 4.494, 7.63], [0.648, 6.391, 8.982], [6.132, 10.405, 5.47], [3.072, 6.178, 5.228], [9.14, 5.027, 12.178], [4.128, 8.732, 5.698], [7.008, 7.414, 7.248], [8.808, 6.131, 5.724], [6.715, 4.896, 8.012], [2.352, 7.602, 7.294], [10.403, 8.551, 10.353], [8.712, 0.802, 5.072], [2.777, 8.554, 11.016], [2.51, 1.845, 7.383], [9.01, 0.908, 9.648], [6.849, 6.16, 11.888], [0.377, 3.81, 10.511], [8.596, 1.682, 23.854], [1.304, 8.071, 14.778], [3.208, 0.067, 19.814], [9.104, 10.221, 18.028], [3.554, 0.3, 12.316], [8.566, 3.433, 21.9], [9.926, 4.922, 20.286], [6.996, 7.704, 14.73], [0.912, 8.668, 23.928], [9.964, 3.473, 14.713], [9.366, 3.39, 17.986], [9.882, 1.895, 20.282], [4.721, 5.17, 22.384], [8.6, 8.674, 23.864], [8.564, 10.422, 21.908], [7.097, 4.896, 19.712], [5.841, 3.424, 22.088], [3.351, 1.675, 23.866], [8.569, 6.932, 21.899], [4.642, 1.618, 20.256], [0.596, 6.927, 22.099], [0.705, 2.822, 19.004], [9.783, 8.799, 20.348], [7.382, 1.545, 19.473], [3.352, 8.666, 23.854], [7.31, 6.924, 23.48], [4.126, 8.688, 20.304], [9.976, 5.178, 22.386], [4.353, 5.384, 20.102], [0.272, 8.15, 16.508], [7.305, 3.428, 23.48], [3.317, 6.904, 21.906], [3.738, 3.396, 19.579], [0.47, 9.999, 17.304], [9.976, 8.673, 22.397], [3.311, 10.427, 21.91], [3.312, 3.415, 21.9], [3.35, 5.161, 23.86], [9.977, 1.676, 22.392], [0.91, 1.676, 23.923], [0.907, 5.176, 23.918], [7.308, 10.426, 23.488], [6.892, 6.712, 18.981], [5.673, 5.244, 14.719], [0.589, 3.426, 22.102], [2.061, 10.422, 23.498], [6.161, 8.671, 23.912], [0.59, 10.423, 22.114], [8.289, 3.312, 19.793], [0.957, 4.691, 13.872], [6.156, 5.175, 23.91], [2.232, 1.859, 19.796], [8.597, 5.182, 23.851], [3.226, 7.024, 19.699], [9.642, 2.146, 16.147], [5.106, 9.381, 15.869], [2.327, 9.694, 16.09], [2.06, 6.918, 23.491], [8.249, 10.166, 19.774], [1.658, 9.762, 18.907], [4.72, 1.675, 22.39], [4.631, 3.344, 17.877], [6.158, 1.681, 23.913], [0.773, 8.919, 13.009], [4.183, 10.33, 18.026], [4.728, 8.67, 22.388], [10.062, 6.892, 19.849], [5.836, 10.425, 22.104], [8.762, 6.75, 18.393], [2.06, 3.422, 23.489], [5.842, 6.92, 22.09], [1.342, 6.867, 19.169], [3.787, 9.12, 16.842], [8.174, 5.309, 15.531], [6.999, 8.645, 19.571], [7.714, 1.831, 15.752], [1.853, 4.556, 15.501], [3.804, 5.27, 16.495], [6.173, 0.338, 13.272], [5.929, 1.443, 17.527], [4.878, 8.33, 13.659], [6.787, 6.222, 15.536], [6.147, 6.424, 17.183], [7.482, 3.481, 13.967], [0.218, 6.463, 14.443], [10.291, 5.679, 16.715], [2.074, 4.251, 18.747], [7.984, 9.995, 14.706], [10.098, 0.32, 15.513], [0.75, 1.645, 17.422], [3.124, 7.423, 14.97]]}, "structure_after_r2SCAN": {"cell_angstrom": [10.5, 10.5, 29.0], "elements": "Si Si Si O Si O Si O O O O Si Si Si Si O O Si O Si Si O O Si O Si O O Si O O Si O Si O Si Si O Si Si Si O O O O O O O O Si O O O O Si O O O O O O O O O O O O O O O O O O Hf Hf O O O O O O O O O Hf O O O O O O O O Hf O O O Hf O Hf O O Hf O Hf Hf Hf O O O Hf O O Hf Hf O O Hf O O Hf Hf O O O Hf Hf O O Hf Hf O Hf O O O O Hf Hf O O Hf O O V O O O O Sr O Sr Sr V O Sr O Sr O Sr O O O", "tags": "1011110001110111010111011010011010000100011100000101010010010000010101112111121121112221222121112212112211222222221122221121211112112121121212211111111111111111111", "positions_angstrom": [[2.856, 6.964, 11.174], [4.583, 10.281, 5.997], [5.548, 6.054, 10.906], [0.801, 1.392, 11.069], [10.084, 8.905, 11.911], [8.208, 3.979, 9.969], [7.96, 3.932, 8.383], [3.571, 0.845, 5.239], [2.392, 4.998, 7.501], [1.583, 3.369, 12.745], [5.858, 6.853, 9.55], [8.442, 6.479, 11.606], [2.43, 1.911, 5.756], [5.229, 0.63, 11.992], [4.54, 3.076, 10.315], [3.007, 0.491, 9.636], [4.439, 0.126, 7.6], [1.498, 2.892, 11.252], [9.932, 1.533, 7.255], [9.372, 3.85, 11.065], [9.698, 1.126, 11.116], [4.4, 6.771, 11.787], [4.771, 2.489, 8.778], [3.515, 10.007, 10.821], [5.195, 4.525, 10.572], [3.667, 1.329, 8.402], [3.052, 6.364, 9.657], [2.744, 3.464, 5.328], [8.448, 7.494, 6.554], [8.995, 7.76, 12.381], [5.184, 9.974, 10.761], [3.612, 7.319, 6.284], [2.928, 3.076, 10.497], [7.721, 10.218, 5.816], [0.664, 5.128, 5.635], [2.115, 6.365, 8.333], [6.062, 6.389, 8.023], [9.043, 2.454, 11.852], [2.249, 4.91, 5.876], [8.604, 1.15, 8.109], [9.87, 1.815, 5.652], [5.327, 2.141, 11.387], [1.818, 6.267, 12.128], [8.744, 6.613, 10.035], [9.361, 3.34, 5.314], [0.924, 1.578, 5.187], [7.606, 2.42, 7.924], [9.434, 7.773, 7.832], [8.337, 8.736, 5.514], [9.951, 7.406, 9.288], [4.711, 6.505, 7.162], [3.85, 8.332, 17.788], [7.852, 10.403, 7.428], [9.264, 10.33, 11.97], [9.651, 4.77, 6.058], [9.295, 4.494, 7.63], [0.654, 6.405, 8.988], [6.132, 10.405, 5.47], [3.072, 6.178, 5.228], [9.149, 5.081, 12.14], [4.128, 8.732, 5.698], [7.008, 7.414, 7.248], [8.808, 6.131, 5.724], [6.715, 4.896, 8.012], [2.352, 7.602, 7.294], [10.383, 8.593, 10.315], [8.712, 0.802, 5.072], [2.776, 8.593, 10.92], [2.51, 1.845, 7.383], [9.037, 0.95, 9.643], [6.866, 6.195, 11.882], [0.354, 3.821, 10.46], [8.641, 2.518, 23.851], [1.414, 8.531, 14.739], [3.386, 0.841, 19.783], [9.346, 11.15, 17.992], [3.593, 0.306, 12.279], [8.611, 4.268, 21.896], [9.965, 5.786, 20.292], [7.401, 8.287, 14.864], [0.956, 9.504, 23.924], [10.068, 4.026, 14.802], [9.502, 4.055, 17.978], [9.945, 2.634, 20.28], [4.765, 6.006, 22.381], [8.644, 9.51, 23.86], [8.608, 11.257, 21.904], [7.208, 5.767, 19.726], [5.885, 4.259, 22.084], [3.395, 2.51, 23.863], [8.614, 7.768, 21.895], [4.729, 2.435, 20.217], [0.641, 7.762, 22.095], [0.807, 3.37, 18.913], [9.928, 9.639, 20.334], [7.497, 2.432, 19.475], [3.396, 9.501, 23.851], [7.355, 7.759, 23.477], [4.296, 9.504, 20.292], [10.021, 6.014, 22.382], [4.343, 6.164, 20.108], [0.414, 8.748, 16.495], [7.349, 4.264, 23.477], [3.362, 7.739, 21.903], [3.741, 4.187, 19.593], [0.66, 10.613, 17.207], [10.021, 9.509, 22.394], [3.355, 11.263, 21.906], [3.356, 4.25, 21.897], [3.394, 5.997, 23.857], [10.022, 2.511, 22.389], [0.954, 2.512, 23.919], [0.952, 6.012, 23.915], [7.352, 11.261, 23.485], [7.096, 7.63, 19.063], [5.868, 6.072, 14.836], [0.633, 4.261, 22.098], [2.106, 11.257, 23.494], [6.206, 9.507, 23.908], [0.634, 11.259, 22.111], [8.414, 4.201, 19.797], [1.164, 5.04, 13.87], [6.2, 6.01, 23.906], [2.312, 2.564, 19.861], [8.642, 6.018, 23.848], [3.342, 7.847, 19.711], [9.722, 2.674, 16.19], [5.214, 9.855, 15.808], [2.479, 10.267, 15.991], [2.104, 7.753, 23.488], [8.469, 11.112, 19.754], [1.891, 10.45, 18.819], [4.764, 2.511, 22.387], [4.722, 4.182, 17.942], [6.202, 2.516, 23.91], [0.805, 9.089, 12.891], [4.362, 11.138, 17.942], [4.772, 9.505, 22.384], [10.237, 7.735, 19.857], [5.88, 11.26, 22.1], [8.926, 7.598, 18.4], [2.105, 4.257, 23.486], [5.887, 7.756, 22.086], [1.493, 7.571, 19.146], [3.935, 9.851, 16.845], [8.301, 5.851, 15.855], [7.199, 9.603, 19.525], [7.771, 2.448, 15.738], [2.287, 4.858, 15.324], [3.912, 5.99, 16.503], [6.22, 0.282, 13.148], [6.043, 2.32, 17.59], [5.146, 8.438, 13.684], [7.027, 6.916, 15.756], [6.28, 7.282, 17.311], [7.638, 4.244, 14.143], [0.458, 6.824, 14.569], [10.511, 6.236, 16.859], [2.055, 4.889, 18.649], [8.005, 10.616, 14.761], [10.209, 0.903, 15.451], [0.963, 2.268, 17.311], [3.196, 7.839, 14.835]]}, "run_times": ["melt and quench of 2 cells with the learned potential PET-MAD, 64 runs (163 atoms): 2,560 to 5,248 s each on 4 vCPUs (AMD EPYC, Intel Xeon).", "r²SCAN relaxation, 128 runs (163 atoms): 107 to 1,574 s each on 16 vCPUs (AMD EPYC, Intel Xeon).", "HSE06 single point, 4 runs (163 atoms): 439 to 1,027 s each on 16 vCPUs (AMD EPYC, Intel Xeon)."]}